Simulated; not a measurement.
{"formula": "VRh", "space_group": "Cmmm", "property": "plasma frequency and Fermi velocity", "method": {"name": "r²SCAN", "program": "The DFT code and BoltzTraP2 26.3.1", "known_error": "In our tests on 28 metals, its plasma frequencies missed the measured ones by 13% in the median and were mostly too high, most of all in the magnets Fe and FeSn, at 1.7 and 2.6 times the measured."}, "notes": ["BoltzTraP2 interpolated the bands from 1156 irreducible k-points. The sums over the Fermi surface are at 300 K, without spin–orbit coupling. The plasma frequency is Drude's, unscreened. All electrons are taken to have one mean free path λ, which isn't calculated. Correlations that make electrons heavier are left out.", "These are the figures of the magnetic order that is given, and can change much with that order.", "The remaining notes are on the crystal's structure and ground state.", "A crystal with this formula and space group has been made, but this one began from another, predicted structure, and needn't have the same arrangement of atoms."], "caution": "The crystal's structure or ground state is in some doubt; see the notes after the results.", "structure": {"cell": {"a": 6.927, "b": 11.267, "c": 2.781}, "sites": [["V", "2a", 0, 0, 0], ["V", "2b", 0.5, 0, 0], ["V", "4i", 0, 0.2213, 0], ["Rh", "8q", 0.2225, 0.3712, 0.5]], "relaxed_in": "r²SCAN", "starting_structure": "a guess, made by putting other elements into another crystal's structure, and relaxing or resizing it with learned potentials"}, "values": {"plasma_frequency_eV": 2.99, "rms_fermi_velocity_1e5_m_per_s": 3.06, "resistivity_times_mean_free_path_1e-16_ohm_m2": 18.3, "lowest_plasma_frequency_eV": 1.98, "highest_plasma_frequency_eV": 4.27, "resistivity_times_mean_free_path_along_best_axis_1e-16_ohm_m2": 8.69, "resistivity_times_mean_free_path_along_worst_axis_1e-16_ohm_m2": 45.8}, "ground_state": {"method": "r²SCAN", "program": "dft", "energy_above_hull_meV_per_atom": 19, "magnetic_order": "antiferromagnetic"}, "notes_on_the_results": {"notes": ["The plasma frequency is 4.27 eV along c, 2.15 along a and 1.98 along b, with a root mean square of 2.99. On their own k-mesh, these sums have 0.50 states per eV and atom at the Fermi level.", "The resistivity times λ is 8.69 × 10⁻¹⁶ Ω m² along c, 36.6 along a and 45.8 along b, with a harmonic mean of 18.3.", "The remaining notes are on the crystal's structure and ground state.", "The crystal lies 19 meV per atom above another structure of this formula, one from the Materials Project in space group Cmmm too but with its atoms arranged differently.", "DFT often gives a metal weak moments that the real one lacks, so this one's may not be real."]}, "run_times": {"this_property": ["r²SCAN single point with band energies, 11 runs (16 atoms, 390 k-points, spin-polarised): from 34 s (bands at 72 k-points) to 2.0 min (bands at 320 k-points) on 16 vCPUs (Intel Xeon), summing to 13 min.", "BoltzTraP2, band interpolation and Boltzmann transport, 4 runs (16 atoms): from 6 s (30 bands, 72 irreducible k-points) to 13 s (32 bands, 1,156 irreducible k-points) on 4 vCPUs (AMD EPYC), summing to 34 s.", "Together these used 3.5 vCPU-hours."]}}